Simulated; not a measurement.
{"formula": "Re2C", "space_group": "P6_3/mmc", "property": "relaxed structure and ground state", "method": {"name": "PBE", "program": "dft", "in_general": "The crystal is relaxed with density functional theory in a plane-wave PAW code, using PBE, a GGA functional, with spin. DFT starts from a learned potential's guess (PET-MAD or PET-OMat) where that lies near the starting structure, and from the starting structure too where the guess goes far. A few collinear magnetic orders are tried wherever a moment survives, and the relaxation keeps the starting symmetry unless such an order lowers it. All this is at 0 K, for perfectly ordered crystals, without zero-point energy, spin–orbit coupling, a Hubbard U or long-range dispersion forces."}, "values": {"volume_Å3_per_atom": 11.67, "density_g_per_cm3": 18.23, "formation_energy_eV_per_atom": -0.05, "band_gap_eV": 0.0, "magnetic_order": "none"}, "structure": {"cell": {"a": 2.858, "c": 9.897}, "sites": [["Re", "4f", "1/3", "2/3", 0.6085], ["C", "2c", "1/3", "2/3", 0.25]], "relaxed_in": "PBE", "starting_structure": "a calculated one from the Materials Project", "before_relaxation": {"space_group": "P6_3/mmc", "cell": {"a": 2.856, "c": 9.863}, "sites": [["Re", "4f", "1/3", "2/3", 0.6083], ["C", "2c", "1/3", "2/3", 0.25]]}}, "notes_on_the_results": {"notes": ["Relaxed Re₂C: space group P6_3/mmc, 6 atoms in the primitive cell, 11.67 Å³ per atom, 18.23 g/cm³", "Neighbours: Re has 3 C at 2.16 Å and 10 Re (3 at 2.71, 1 at 2.80 and 6 at 2.86 Å). C has 6 Re at 2.16 Å [CRe₆ trigonal prism].", "Formation energy: −0.050 eV per atom, from hcp Re (space group P6_3/mmc) and graphite (space group P6_3/mmc).", "Magnetism: no moments. No lower state came from starting with parallel spins.", "Band gap (PBE): none, so it is a metal. The density of states at the Fermi level, averaged over about 0.1 eV, is 0.26 per eV per atom."]}, "run_times": {"this_calculation": ["PBE single point, 5 runs (6 atoms): from 3 s (192 k-points, spin-polarised) to 6 s (1,445 k-points) on 4 vCPUs (AMD EPYC), summing to 20 s.", "PBE relaxation, 2 runs (6 atoms): 5 s (1,445 k-points, 4 steps) and 8 s (676 k-points, 6 steps) on 4 vCPUs (AMD EPYC).", "PBE single point with band energies (6 atoms, 784 k-points, bands at 248 k-points): 9 s on 4 vCPUs (AMD EPYC).", "Together these used 2.8 vCPU-minutes."]}}